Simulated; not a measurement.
{"formula": "Ta2ZnAl3", "space_group": "P6_3/mmc", "property": "relaxed structure and formation energy", "method": {"name": "r²SCAN", "program": "dft", "known_error": "On alloys and other crystals with few anions or none in our tests, it missed measured formation enthalpies by 0.05 eV per atom and volumes by 1.5% on average. Its competing phases and elements may have used any of our builds. Put on one zero, their energies agreed within 0.13 meV per atom in nine of ten, but about one magnetic run in fifty ended in another state."}, "notes": ["A learned potential took the relaxation's first steps, and DFT finished it. No distortion of lower symmetry was looked for, except any that an order of spins or orbitals brings, so the crystal may be unstable against one.", "The values with spin–orbit coupling rest on a further run, with no atom moved. All the others leave it out.", "The hull is built from a list of measured and predicted phases of these elements, in the same method. Most of those were relaxed by a learned potential and then loosely by DFT, which in a few left the potential's cell as it was.", "In our tests the cohesive energies of 22 transition metals missed by 0.4 eV per atom on average, and a compound carries its elements' errors in proportion.", "The states at the Fermi level are averaged over about 0.1 eV.", "The formation energy is relative to bcc Ta, hcp Zn and fcc Al.", "Our list of phases has no other structure of this formula, so none was compared."], "structure": {"cell": {"a": 5.108, "c": 8.069}, "sites": [["Ta", "4f", "1/3", "2/3", 0.0658], ["Zn", "2a", 0, 0, 0], ["Al", "6h", 0.8286, 0.6572, 0.25]], "relaxed_in": "r²SCAN", "before_relaxation": {"source": "a calculated one from the Alexandria database", "space_group": "P6_3/mmc", "cell": {"a": 5.132, "c": 8.15}, "sites": [["Ta", "4f", "1/3", "2/3", 0.0632], ["Zn", "2a", 0, 0, 0], ["Al", "6h", 0.8286, 0.6572, 0.25]]}}, "values": {"formation_energy_eV_per_atom": -0.313, "energy_above_hull_meV_per_atom": 35, "cohesive_energy_eV_per_atom": 5.01, "band_gap_eV": 0.0, "states_at_fermi_level_per_eV_per_atom": 0.3, "unenhanced_sommerfeld_coefficient_mJ_per_K2_per_mol_of_atoms": 0.71, "density_g_per_cm3": 9.26, "volume_Å3_per_atom": 15.2, "magnetic_order": "none", "formation_energy_with_spin_orbit_eV_per_atom": -0.314, "band_gap_with_spin_orbit_eV": 0.0, "states_at_fermi_level_with_spin_orbit_per_eV_per_atom": 0.32, "dimensions_of_bonding": 3, "is_polar": false, "nearest_neighbours_Å": {"Al–Al": 2.48, "Zn–Al": 2.52, "Ta–Al": 2.92}, "neighbours": {"Ta": "9 Al (3 at 2.92 and 6 at 2.96 Å), 4 Ta (1 at 2.97 and 3 at 3.13 Å) and 3 Zn at 3.00 Å", "Zn": "6 Al at 2.52 Å and 6 Ta at 3.00 Å [icosahedron]", "Al": "4 Al (2 at 2.48 and 2 at 2.63 Å), 2 Zn at 2.52 Å and 6 Ta (2 at 2.92 and 4 at 2.96 Å) [icosahedron]"}, "lowest_mixture_of_other_formulas": [{"formula": "TaZnAl", "space_group": "Cmcm", "share_of_atoms": 0.5, "formation_energy_eV_per_atom": -0.339, "structure_is_from": "our own calculations"}, {"formula": "TaAl3", "space_group": "I4/mmm", "share_of_atoms": 0.4, "formation_energy_eV_per_atom": -0.369, "structure_is_from": "the Materials Project"}, {"formula": "Ta2Al", "space_group": "P4_2/mnm", "share_of_atoms": 0.1, "formation_energy_eV_per_atom": -0.302, "structure_is_from": "the Materials Project"}], "energy_above_that_mixture_meV_per_atom": 35}, "notes_on_the_results": {"notes": ["No lower state came from starting with parallel spins."]}, "run_times": {"relaxation_and_ground_state": ["The learned potential PET-MAD, first guess at the structure, which DFT may not use (12 atoms): 10 s on 4 vCPUs (AMD EPYC).", "r²SCAN single point, 5 runs (12 atoms): from 9 s (245 k-points, light settings) to 11 s (600 k-points) on 4 vCPUs (AMD EPYC), summing to 50 s.", "r²SCAN relaxation (12 atoms, 320 k-points, 5 steps): 9 s on 16 vCPUs (AMD EPYC).", "r²SCAN single point with band energies (12 atoms, 320 k-points, bands at 125 k-points): 6 s on 16 vCPUs (AMD EPYC).", "r²SCAN single point with density of states (12 atoms, 144 k-points, 1,152-point k-mesh for the density of states): 12 s on 4 vCPUs (AMD EPYC).", "r²SCAN+SOC single point with density of states (12 atoms, 144 k-points, 1,152-point k-mesh for the density of states): 18 s on 16 vCPUs (AMD EPYC).", "Together these used 14 vCPU-minutes."]}}